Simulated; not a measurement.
{"formula": "La8ZnSi2", "space_group": "C2/m", "property": "plasma frequency and Fermi velocity", "method": {"name": "r²SCAN", "program": "The DFT code and BoltzTraP2 26.3.1", "known_error": "In our tests on 28 metals, its plasma frequencies missed the measured ones by 13% in the median and were mostly too high, most of all in the magnets Fe and FeSn, at 1.7 and 2.6 times the measured."}, "notes": ["BoltzTraP2 interpolated the bands from 11776 irreducible k-points. The sums over the Fermi surface are at 300 K, without spin–orbit coupling. The plasma frequency is Drude's, unscreened. All electrons are taken to have one mean free path λ, which isn't calculated. Correlations that make electrons heavier are left out.", "These are the figures of the magnetic order that is given, and can change much with that order."], "caution": "The crystal's structure or ground state is in some doubt; see the notes after the results.", "values": {"plasma_frequency_eV": 2.38, "rms_fermi_velocity_1e5_m_per_s": 2.56, "resistivity_times_mean_free_path_1e-16_ohm_m2": 23.8, "lowest_plasma_frequency_eV": 2.14, "highest_plasma_frequency_eV": 2.5, "resistivity_times_mean_free_path_along_best_axis_1e-16_ohm_m2": 21.5, "resistivity_times_mean_free_path_along_worst_axis_1e-16_ohm_m2": 28.6, "spin_polarisation_of_current_percent": 2}, "structure": {"cell": {"a": 18.722, "b": 4.92, "c": 7.602, "beta": 109.69}, "sites": [["La", "4i", 0.0878, 0, 0.4614], ["La", "4i", 0.1648, 0, 0.9636], ["La", "4i", 0.2918, 0, 0.6851], ["La", "4i", 0.4848, 0, 0.2342], ["Zn", "2a", 0, 0, 0], ["Si", "4i", 0.3222, 0, 0.2979]], "relaxed_in": "r²SCAN", "starting_structure": "a calculated one from the Alexandria database"}, "ground_state": {"method": "r²SCAN", "program": "dft", "energy_above_hull_meV_per_atom": 53, "magnetic_order": "ferromagnetic", "kind_of_order_is_decided_in_this_method": false}, "notes_on_the_results": {"notes": ["The plasma frequency is 2.50 eV at 21° from c, 2.49 along b and 2.14 at 17° from [101], with a root mean square of 2.38.", "The resistivity times λ is 21.5 × 10⁻¹⁶ Ω m² along b, 22.5 at 26° from [10−1] and 28.6 at 22° from [101], with a harmonic mean of 23.8.", "The mean plasma frequency is 1.70 eV for the majority spin and 1.67 eV for the minority spin, which add in squares. In these sums the two spins have 0.47 and 0.52 states per eV and atom, with root-mean-square velocities of 2.65 and 2.47 × 10⁵ m/s. With one relaxation time, the current's spin polarisation is 2%, in favour of the majority spin.", "The remaining notes are on the crystal's structure and ground state.", "The magnetic order is undecided, since the lowest states are too close to rank with confidence. DFT often gives a metal weak moments that the real one lacks, so this one's may not be real."]}, "run_times": {"this_property": ["r²SCAN single point with band energies, 28 runs (11 atoms, 336 k-points, spin-polarised): from 81 s (bands at 213 k-points) to 3.4 min (bands at 789 k-points) on 16 vCPUs (AMD EPYC), summing to 60 min.", "BoltzTraP2, band interpolation and Boltzmann transport, 4 runs (11 atoms, 17 bands): from 3 s (69 irreducible k-points) to 12 s (1,497 irreducible k-points) on 4 vCPUs (AMD EPYC), summing to 23 s.", "BoltzTraP2, band interpolation and Boltzmann transport, 2 runs (11 atoms, 17 bands): 46 s (3,946 irreducible k-points) and 6.1 min (11,776 irreducible k-points) on 32 vCPUs.", "Together these used 20 vCPU-hours."]}}